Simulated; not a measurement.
{"formula": "YCuMgSe3", "space_group": "Cmcm", "property": "band gap", "method": {"name": "HSE06, without phonons or spin–orbit coupling, but for the values that name the coupling", "program": "dft", "known_error": "In our tests on 80 compounds of Cu or Ag, HSE06 missed the measured gap by 0.35 eV on average, and was usually too narrow."}, "notes": ["Coordinates of k are in the reciprocal axes of the conventional cell."], "values": {"band_gap_eV": 1.86, "gap_type": "indirect", "valence_top_at": "Γ", "conduction_bottom_at": "zone-boundary point k = (0, 1, 0)", "least_direct_gap_eV": 1.95, "least_direct_gap_at": "Γ", "band_gap_with_spin_orbit_eV": 1.83}, "structure": {"cell": {"a": 3.85, "b": 12.762, "c": 10.687}, "sites": [["Y", "4a", 0, 0, 0], ["Cu", "4c", 0, 0.4804, 0.25], ["Mg", "4c", 0, 0.7684, 0.25], ["Se", "4c", 0, 0.1018, 0.25], ["Se", "8f", 0, 0.3532, 0.082]], "relaxed_in": "r²SCAN", "starting_structure": "a calculated one from the Open Quantum Materials Database"}, "ground_state": {"method": "r²SCAN", "program": "dft", "energy_above_hull_meV_per_atom": 104, "band_gap_eV": 1.34, "magnetic_order": "none"}, "notes_on_the_results": {"notes": ["The gap with spin–orbit coupling is HSE06's, less the 0.03 eV that the coupling takes from the gap in r²SCAN on this structure."]}, "run_times": {"this_property": ["HSE06 single point with band energies (12 atoms, 96 k-points, bands at 1 k-point): 27 s on 16 vCPUs (Intel Xeon).", "r²SCAN+SOC single point with band energies (12 atoms, 48 k-points, with a search for the band edges over many further k-points): 25 s on 16 vCPUs (Intel Xeon).", "Together these used 14 vCPU-minutes.", "Of these, the runs added for a study of the band edges with spin–orbit coupling (methods run: r²SCAN+SOC) used 6.7 vCPU-minutes.", "A calculation may also rest on runs that weren't added for it."]}}